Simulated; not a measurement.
{"formula": "TaVNi14", "space_group": "P4/mmm", "property": "Bader charges", "method": {"name": "r²SCAN, with Bader's analysis of the density", "program": "our DFT code", "known_error": "In our tests on over 100 crystals, our DFT code's and VASP's mean charges of an element differed by 0.01 e in the median, and by about 0.3 e at most, in perchlorates, where our DFT code's match a calculation with all the electrons."}, "notes": ["Sites are numbered by element in the order of the structure's list, and are given only where an element's atoms differ by 0.05 e or more.", "A Bader charge is not an oxidation state: in a salt it's usually smaller, and in an alloy it also counts how the atoms share the space.", "Our own script averages the atoms' charges, and gives any maximum of the density on a bond between two like atoms of a non-metal or metalloid to those atoms.", "Electrons between the atoms, as in an electride, count as an atom's unless the density has a maximum there.", "The values leave out spin–orbit coupling.", "The remaining notes are on the crystal's structure and ground state.", "r²SCAN can give a metal moments that are too large, or that the real one lacks, and can choose the wrong order."], "values": {"mean_charges_e": {"Ta": 1.34, "V": 1.18, "Ni": -0.18}, "charges_of_unlike_sites_e": {"Ni1": 0.04, "Ni2": 0.04, "Ni3": -0.02, "Ni4": -0.4, "Ni5": -0.22}, "mean_basin_volumes_Å3": {"Ta": 12.0, "V": 9.1, "Ni": 11.1}}, "structure": {"cell": {"a": 5.013, "c": 7.009}, "sites": [["Ta", "1a", 0, 0, 0], ["V", "1c", 0.5, 0.5, 0], ["Ni", "1b", 0, 0, 0.5], ["Ni", "1d", 0.5, 0.5, 0.5], ["Ni", "2e", 0, 0.5, 0.5], ["Ni", "2f", 0, 0.5, 0], ["Ni", "8r", 0.2536, 0.2536, 0.2542]], "relaxed_in": "r²SCAN", "starting_structure": "a calculated one from the Alexandria database"}, "ground_state": {"method": "r²SCAN", "program": "our DFT code", "energy_above_hull_meV_per_atom": 31, "magnetic_order": "ferrimagnetic"}, "run_times": {"this_property": ["Our DFT code, r²SCAN single point with Bader charges, with its SCF unconverged (16 atoms, 1,210 k-points, spin-polarised): 6.5 min on 16 vCPUs (AMD EPYC).", "Our DFT code, r²SCAN single point with Bader charges (16 atoms, 1,210 k-points, spin-polarised): 20 min on 32 vCPUs (Intel Xeon).", "Together these used 13 vCPU-hours."]}}